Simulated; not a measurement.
{"formula": "Sc6MgZr3", "space_group": "P2_1/m", "property": "plasma frequency and Fermi velocity", "method": {"name": "r²SCAN", "program": "The DFT code and BoltzTraP2 26.3.1", "known_error": "In our tests on 28 metals, its plasma frequencies missed the measured ones by 13% in the median and were mostly too high, most of all in the magnets Fe and FeSn, at 1.7 and 2.6 times the measured."}, "notes": ["BoltzTraP2 interpolated the bands from 2341 irreducible k-points. The sums over the Fermi surface are at 300 K, without spin–orbit coupling. The plasma frequency is Drude's, unscreened. All electrons are taken to have one mean free path λ, which isn't calculated. Correlations that make electrons heavier are left out.", "These are the figures of the magnetic order that is given, and can change much with that order."], "caution": "The crystal's structure or ground state is in some doubt; see the notes after the results.", "values": {"plasma_frequency_eV": 1.76, "rms_fermi_velocity_1e5_m_per_s": 1.69, "resistivity_times_mean_free_path_1e-16_ohm_m2": 29.2, "lowest_plasma_frequency_eV": 1.06, "highest_plasma_frequency_eV": 2.52, "resistivity_times_mean_free_path_along_best_axis_1e-16_ohm_m2": 15.2, "resistivity_times_mean_free_path_along_worst_axis_1e-16_ohm_m2": 65.1, "spin_polarisation_of_current_percent": -1}, "structure": {"cell": {"a": 10.28, "b": 3.202, "c": 15.405, "beta": 108.3}, "sites": [["Sc", "2e", 0.0371, 0.25, 0.0991], ["Sc", "2e", 0.1459, 0.25, 0.7987], ["Sc", "2e", 0.4277, 0.25, 0.3913], ["Sc", "2e", 0.5583, 0.25, 0.1004], ["Sc", "2e", 0.6677, 0.25, 0.8175], ["Sc", "2e", 0.7508, 0.25, 0.5006], ["Mg", "2e", 0.3498, 0.25, 0.6914], ["Zr", "2e", 0.2533, 0.25, 0.996], ["Zr", "2e", 0.8539, 0.25, 0.6996], ["Zr", "2e", 0.9723, 0.25, 0.4012]], "relaxed_in": "r²SCAN", "starting_structure": "a calculated one from the Alexandria database"}, "ground_state": {"method": "r²SCAN", "program": "dft", "energy_above_hull_meV_per_atom": 46, "magnetic_order": "ferromagnetic", "kind_of_order_is_decided_in_this_method": false}, "notes_on_the_results": {"notes": ["The plasma frequency is 2.52 eV along b, 1.33 at 16° from c and 1.06 at 16° from the normal to the bc plane, with a root mean square of 1.76.", "The resistivity times λ is 15.2 × 10⁻¹⁶ Ω m² along b, 46.4 at 17° from c and 65.1 at 17° from the normal to the bc plane, with a harmonic mean of 29.2.", "The mean plasma frequency is 1.24 eV for the majority spin and 1.25 eV for the minority spin, which add in squares. In these sums the two spins have 0.41 and 0.59 states per eV and atom, with root-mean-square velocities of 1.86 and 1.56 × 10⁵ m/s. With one relaxation time, the current's spin polarisation is 1%, in favour of the minority spin.", "The remaining notes are on the crystal's structure and ground state.", "The magnetic order is undecided, since the lowest states are too close to rank with confidence. DFT often gives a metal weak moments that the real one lacks, so this one's may not be real."]}, "run_times": {"this_property": ["r²SCAN single point with band energies, 14 runs (20 atoms, 192 k-points, spin-polarised): from 2.2 min (bands at 55 k-points) to 3.6 min (bands at 468 k-points) on 16 vCPUs (AMD EPYC), summing to 43 min.", "BoltzTraP2, band interpolation and Boltzmann transport, 5 runs (20 atoms, 38 bands): from 6 s (55 irreducible k-points) to 39 s (2,341 irreducible k-points) on 4 vCPUs (AMD EPYC), summing to 67 s.", "Together these used 12 vCPU-hours."]}}